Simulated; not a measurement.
{"formula": "CoPaNpS4", "space_group": "P-1", "property": "band gap", "method": {"name": "HSE06, without phonons or spin–orbit coupling", "program": "dft", "known_error": "We have no test on such magnets, and in our tests on four magnetic dioxides of actinides HSE06 missed the measured gap by 0.3 eV on average."}, "notes": ["HSE06 can open a false gap in a magnetic chalcogenide, pnictide or intermetallic compound of V, Cr, Fe, Co or Ni that is really a metal, or make a real gap far too wide: in one of our tests three times the measured one.", "Spin–orbit coupling, which is left out, splits a partly filled f shell, and may change this gap markedly.", "Coordinates of k are in the reciprocal axes of the conventional cell.", "The remaining notes are on the crystal's structure and ground state.", "Few compounds of Pa have been made, so a missing competing phase is likelier than usual.", "A partly filled 5f shell has several states in r²SCAN, and a calculation can end in one that is up to 0.1 eV per atom above the lowest, with another gap and another ranking of the magnetic orders. An order of the 5f electrons can distort a crystal far more here than it really does: in our tests it strained a cubic one by 3.5%.", "The ground state's moments on protactinium and neptunium are the spins alone, without the orbital moments that spin–orbit coupling brings. The real moments on protactinium and neptunium, and their order, may be quite different, or they may vanish.", "r²SCAN puts the filled 5f levels of protactinium and neptunium too high and the empty ones too low, so the real gap may be much wider than r²SCAN's.", "r²SCAN can choose the wrong magnetic order, or give one to a crystal that really has none.", "r²SCAN puts the magnetic metals Cr, Fe and Co too low in energy beside many of their compounds, so this crystal's energy above the hull may be too high."], "structure": {"cell": {"a": 6.539, "b": 6.541, "c": 7.486, "alpha": 90.23, "beta": 105.99, "gamma": 101.4}, "sites": [["Co", "2i", 0.2393, 0.247, 0.1823], ["Pa", "2i", 0.283, 0.6902, 0.9467], ["Np", "2i", 0.2733, 0.6921, 0.4416], ["S", "2i", 0.0305, 0.2692, 0.3706], ["S", "2i", 0.0395, 0.2815, 0.8891], ["S", "2i", 0.4727, 0.0198, 0.232], ["S", "2i", 0.4753, 0.4718, 0.7464]], "relaxed_in": "r²SCAN", "starting_structure": "a calculated one from the Alexandria database"}, "values": {"band_gap_eV": 0.92, "gap_type": "indirect", "valence_top_at": "zone-boundary point k = (0, 0.5, 0)", "conduction_bottom_at": "zone-boundary point k = (0.5, 0, 0)", "least_direct_gap_eV": 1.15, "least_direct_gap_at": "Γ", "band_gap_with_spin_orbit_eV": null}, "ground_state": {"method": "r²SCAN", "program": "dft", "energy_above_hull_meV_per_atom": 78, "band_gap_eV": 0.25, "band_gap_with_spin_orbit_eV": 0.23, "magnetic_order": "antiferromagnetic"}, "notes_on_the_results": {"notes": ["HSE06 with spin–orbit coupling isn't set up here for magnets. The change that the coupling makes in r²SCAN would leave a gap of 0.90 eV, but what it does to this partly filled shell there needn't hold in HSE06.", "The remaining notes are on the crystal's structure and ground state.", "The crystal's relaxation began in space group P2_1/m with 14 atoms in the primitive cell, and didn't keep that symmetry."]}, "run_times": {"this_property": ["HSE06 single point with band energies, 3 runs (14 atoms, 36 k-points, spin-polarised): from 27 min (bands at 7 k-points) to 49 min (bands at 1 k-point) on 16 vCPUs (Intel Xeon), summing to 2.1 h.", "PBEsol+U single point, 2 runs (14 atoms, 12 k-points, spin-polarised): 34 s to 4.7 min each on 4 vCPUs (Intel Xeon).", "PBEsol+U search for the lowest filling of the orbitals (14 atoms, 12 k-points, spin-polarised, light settings): 1.9 min on 4 vCPUs (Intel Xeon).", "Together these used 34 vCPU-hours."]}}